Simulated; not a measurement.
{"formula": "Rb4Ce3ScTe8", "space_group": "R-3m", "property": "magnetic ordering temperature, exchange couplings and magnons", "method": {"name": "r²SCAN+rVV10 fit to collinear orders' energies, with a classical Monte Carlo", "program": "The DFT code and UppASD 6.0.2", "known_error": "Our tests had too few crystals with such spins to give its error."}, "notes": ["These values belong to the calculated collinear order, which may well not be the real one, and another order would have others.", "The Curie–Weiss temperature is much rougher than an ordering temperature, and can have the wrong sign where couplings compete.", "With the same couplings, quantum spins S would have mean-field and Curie–Weiss temperatures (S + 1)/S times as large as these classical ones.", "The remaining notes are on the crystal's structure and ground state.", "r²SCAN leaves the 4f electron of trivalent Ce at the Fermi level, which can make an insulator a metal. A partly filled 4f shell has several states in r²SCAN, and a calculation can end in one that is up to 0.1 eV per atom above the lowest.", "r²SCAN+rVV10 can choose the wrong magnetic order, or give one to a crystal that really has none."], "caution": "Some of these results are doubtful; see the notes after them.", "values": {"neel_temperature_K": null}, "structure": {"cell": {"a": 9.167, "c": 25.25}, "sites": [["Rb", "3a", 0, 0, 0], ["Rb", "9e", 0.5, 0, 0], ["Ce", "9d", 0.5, 0, 0.5], ["Sc", "3b", 0, 0, 0.5], ["Te", "6c", 0, 0, 0.237], ["Te", "18h", 0.1575, 0.8425, 0.5669]], "relaxed_in": "r²SCAN+rVV10", "starting_structure": "a calculated one from the Alexandria database"}, "ground_state": {"method": "r²SCAN+rVV10", "program": "dft", "energy_above_hull_meV_per_atom": 16, "magnetic_order": "antiferromagnetic", "kind_of_order_is_decided_in_this_method": false}, "notes_on_the_results": {"notes": ["Those differ slightly, which adds to the error of any difference between the runs, and can by itself fail a check.", "Because of the f moments of Ce, none of the figures below is given as a value.", "The couplings are from the energies of collinear orders, with the relaxed crystal held. 11 runs were made, in cells of up to 32 atoms, of which 3 are left out, for moments that changed their sizes or directions. The k-meshes have 18 to 50 points.", "They are fitted to E = −Σ J e·e over pairs of unit vectors, so a positive J favours parallel spins. There are 5 couplings, out to 9.2 Å, which take in those of longer bonds. They have as many terms as there are energies, so nothing tests the fit. The spins are Ce 1.0 μB, by the orders' net moments. Spin–orbit coupling is left out, and the functional describes the f moments of Ce badly, so what follows may be far from the truth.", "The chief couplings in meV, each with the first atom's number of such neighbours and how their spins lie: Ce–Ce −4.00 (4 at 4.58 Å, 67% opposed), −3.75 (4 at 7.94 Å, 33% opposed), +7.52 (4 at 8.82 Å, 33% opposed), +3.30 (2 at 9.17 Å, 67% opposed), +0.15 (4 at 9.17 Å, 67% opposed).", "All of one atom's couplings add up to: Ce +7.96 meV. In such a sum each counts as positive where it favours this order. In the model, parallel spins lie 0.84 meV per spin above this order, with the structure held.", "Cooled in UppASD, the model ends in a spiral or canted state, 15 meV per spin below this order. That gain is 78.9% of the cooled state's energy. In that state the Ce–Ce pairs at 7.94 Å that are parallel in this order have a mean cosine of −0.50, and the Ce–Ce pairs at 8.82 Å that are opposed in this order have a mean cosine of +0.50.", "In a classical Monte Carlo (UppASD) the cooled state orders at 92 K, against 146 K in mean field. That state isn't the collinear order that was calculated. The order's stiffness depends on distant couplings, which stand in for all longer ones, so the Monte Carlo's figure is rough. The Curie–Weiss temperature is +24 K for these classical spins.", "The remaining notes are on the crystal's structure and ground state.", "The magnetic order is undecided, since the lowest states are too close to rank with confidence.", "Beside the open 4f shell of trivalent Ce, the gap in r²SCAN+rVV10 usually opens at the 4f levels, and one of this size was typically a third of HSE06's in our tests."]}, "run_times": {"this_property": ["r²SCAN+rVV10 single point, 10 runs (spin-polarised): from 2.9 min (16 atoms, 50 k-points) to 85 min (32 atoms, 25 k-points) on 16 vCPUs (Intel Xeon), summing to 4.6 h.", "r²SCAN+rVV10 single point (32 atoms, 18 k-points, spin-polarised): 79 s on 16 vCPUs (Intel Xeon).", "UppASD, classical Heisenberg Monte Carlo temperature scan with the model's ground state (6 spins and 54 couplings per cell, supercells of some thousands of spins): 17 s on 16 vCPUs (AMD EPYC).", "Together these used 73 vCPU-hours."]}}